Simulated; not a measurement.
{"formula": "LaCu3Ge", "space_group": "Cmcm", "property": "Bader charges", "method": {"name": "r²SCAN, with Bader's analysis of the density", "program": "our DFT code", "known_error": "In our tests on over 100 crystals, our DFT code's and VASP's mean charges of an element differed by 0.01 e in the median, and by about 0.3 e at most, in perchlorates, where our DFT code's match a calculation with all the electrons."}, "notes": ["Sites are numbered by element in the order of the structure's list, and are given only where an element's atoms differ by 0.05 e or more.", "A Bader charge is not an oxidation state: in a salt it's usually smaller, and in an alloy it also counts how the atoms share the space.", "Our own script averages the atoms' charges, and gives any maximum of the density on a bond between two like atoms of a non-metal or metalloid to those atoms.", "Electrons between the atoms, as in an electride, count as an atom's unless the density has a maximum there."], "structure": {"cell": {"a": 6.181, "b": 9.638, "c": 5.936}, "sites": [["La", "4c", 0, 0.2322, 0.25], ["Cu", "4c", 0, 0.9011, 0.25], ["Cu", "8e", 0.2847, 0, 0], ["Ge", "4c", 0, 0.649, 0.25]], "relaxed_in": "r²SCAN", "starting_structure": "a calculated one from the Alexandria database"}, "values": {"mean_charges_e": {"La": 1.56, "Cu": -0.29, "Ge": -0.7}, "charges_of_unlike_sites_e": {"Cu1": -0.34, "Cu2": -0.26}, "mean_basin_volumes_Å3": {"La": 21.4, "Cu": 15.5, "Ge": 20.4}}, "ground_state": {"method": "r²SCAN", "program": "our DFT code", "energy_above_hull_meV_per_atom": 96, "magnetic_order": "none"}, "run_times": {"this_property": ["Our DFT code, r²SCAN single point with Bader charges (10 atoms, 480 k-points): 53 s on 4 vCPUs (AMD EPYC)."]}}